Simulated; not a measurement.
{"formula": "Rb2Mg3CdF12", "space_group": "R-3m", "property": "electric field gradients and quadrupole couplings", "method": {"name": "r²SCAN", "program": "dft", "known_error": "In our tests on 74 crystals, none a known magnet or with a U, 83 quadrupole couplings lay typically 10% from the measured ones, but small ones can be far off, and in four salts with nearly degenerate d orbitals Fe's Mössbauer splittings were mostly 1.6 to 3 times too large."}, "notes": ["The gradients are for atoms at rest. Vzz is the tensor's principal value of largest size. A coupling is the size of eQVzz/h, for the isotope's tabulated quadrupole moment Q (Stone, IAEA, INDC(NDS)-0833, 2021). A site's number counts its element's sites in the structure's order.", "The gradients are those of the magnetic state, whose order, uneven filling of the orbitals or slight distortion can give a site a gradient or an asymmetry that the structure's symmetry forbids. Where it makes a site's atoms differ, the largest is given. An NQR line leaves out the hyperfine field of that order, which would split it.", "The remaining notes are on the crystal's structure and ground state.", "r²SCAN can choose the wrong magnetic order, or give one to a crystal that really has none."], "caution": "The crystal's structure or ground state is in some doubt; see the notes after the results.", "values": {"sites": {"Rb": {"Vzz_1e21_V_per_m2": 0.72, "asymmetry": 0.0, "isotope": "87Rb", "quadrupole_coupling_size_MHz": 2.31, "highest_NQR_line_MHz": 1.16}, "Mg": {"Vzz_1e21_V_per_m2": 1.71, "asymmetry": 0.35, "Vzz_axis": "at 85° to its shortest bond (to F)", "isotope": "25Mg", "quadrupole_coupling_size_MHz": 8.24, "highest_NQR_line_MHz": 2.42}, "Cd": {"Vzz_1e21_V_per_m2": 5.0, "asymmetry": 0.0}, "F1": {"Vzz_1e21_V_per_m2": -2.19, "asymmetry": 0.54}, "F2": {"Vzz_1e21_V_per_m2": 16.5, "asymmetry": 0.21}}}, "structure": {"cell": {"a": 7.266, "c": 18.372}, "sites": [["Rb", "6c", 0, 0, 0.3944], ["Mg", "9d", 0.5, 0, 0.5], ["Cd", "3a", 0, 0, 0], ["F", "18h", 0.1302, 0.8698, 0.1842], ["F", "18h", 0.1424, 0.8576, 0.942]], "relaxed_in": "r²SCAN", "starting_structure": "a calculated one from the Alexandria database"}, "ground_state": {"method": "r²SCAN", "program": "dft", "energy_above_hull_meV_per_atom": 80, "magnetic_order": "ferromagnetic"}, "notes_on_the_results": {"notes": ["The remaining notes are on the crystal's structure and ground state.", "In r²SCAN, a gap as narrow as this crystal's is often half the real one, or less."]}, "run_times": {"this_property": ["r²SCAN single point with electric field gradients (18 atoms, 196 k-points, spin-polarised): 22 s on 16 vCPUs (Intel Xeon)."]}}